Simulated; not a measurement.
{"material": "amorphous SiO₂/largely crystalline HfO₂ with an oxide layer of 50% Sc and 50% Te", "family": "dipole layers between amorphous silica and largely crystalline hafnia", "design": {"dopant": "Sc", "codopant": "Te", "share": 50}, "added_cations_1e14_per_cm2": {"Sc": 3.63, "Te": 3.63}, "method": "Learned potentials made this structure. NEP89 quenched the two films, and PET-MAD relaxed them, and then, with every mass set to 25 u, melted the middle of the stack at 5000 K, held it at 3200 K for 4.5 ps, cooled it to 1400 K in 9 ps and then to 100 K, and relaxed it. r²SCAN at 500 eV (PAW, Γ point, dipole correction) then relaxed it for up to 12 steps, towards 0.12 eV/Å. Atoms tagged 0 stayed where the potentials put them, and those tagged 2 moved as one body. The undoped stacks' and crystalline oxides' values were calculated beforehand in the DFT code, with the same PAW files. A threshold shift is the vacuum step of a blank, which is the same stack with a layer of HfO₂, less this stack's.", "check_against_measurements": "This method missed its check: for six elements, differences between mean shifts were 0.32 V off, where 0.25 was allowed and predicting no change gives 0.44. That supports a large change's direction, and not its size. The other quantities are unchecked. Measured with Sc alone, in other stacks: −0.05 V for a whole film of its oxide, with fixed charge taken out (Adachi et al., ECS Transactions 11(4), 157, 2007). No measured shift was compared for Te.", "limits": "There is no silicon channel, gate metal or fixed charge, and the layer was put at the interface by hand. The potentials have no explicit long-range electrostatics. PET-MAD's energies favour large dipoles more than r²SCAN's do, so it probably exaggerates differences between layers. The slab's free faces can set its gap. The melt's height is fixed by an assumed volume for each oxide, which the added thickness mostly repeats.", "note": "This is one small glass. Its step scatters from glass to glass by 0.6 to 1.2 V, depending on the layer, so only the mean of many is a prediction. A state's shares are as the DFT code divides it among the atoms, and another division would give other shares.", "zero_of_the_shifts": "The blank only adds HfO₂ to HfO₂, which should shift nothing, yet its vacuum step lies 0.26 ± 0.05 V from that of the stack with no layer, for an unknown cause. So the zero of these shifts is unsure by about that much, and those from the blank were mostly more negative than the measured ones.", "threshold_shift_of_all_cells_V": {"mean": -0.511, "standard_error": 0.065, "cells": 126, "mean_from_the_stack_with_no_layer": -0.248}, "r2SCAN": {"vacuum_step_hafnia_less_silica_eV": -0.341, "slab_gap_eV": 3.715, "highest_filled_state_shares": {"O": 0.83, "Si": 0.0, "Hf": 0.02, "Sc": 0.03, "Te": 0.11}, "lowest_empty_state_shares": {"O": 0.43, "Si": 0.01, "Hf": 0.07, "Sc": 0.04, "Te": 0.45}, "threshold_shift_V": -1.336, "largest_force_left_eV_per_angstrom": 0.098, "dopants": {"Sc": {"effective_coordination_number": 4.53, "oxygen_bond_angstrom": 2.034, "share_of_its_oxygens_on_Si": 0.12, "share_of_its_oxygens_on_Hf": 0.69}, "Te": {"effective_coordination_number": 3.29, "oxygen_bond_angstrom": 1.935, "share_of_its_oxygens_on_Si": 0.15, "share_of_its_oxygens_on_Hf": 0.62}}, "Si_O_Si_bridges": 46, "oxygens_on_one_Si": 4, "O_O_bonds": 0}, "structure_from_the_learned_potentials": {"cell_angstrom": [10.5, 10.5, 29.0], "elements": "O O O O Si O O Si Si Si O O Si O O O O Si Si O O O O O Si Si O Si O O O O O Si Si Si O Si Si Si Si O O O O O O Si O O O O O O O O O O Si Si Si O O Si O O Si O O O Si O O O Hf O O Hf O O O Hf O O Hf O Hf Hf O O O O Hf Hf Hf O O O Hf Hf O O O O O O O Hf Hf Hf Hf O O Hf Hf O O O O Hf O O Hf Hf O Hf O Hf O O O Hf O O O O O O Hf O O O O O Sc O O Te O O O Te Te O O Sc Te Sc O O O O O O O Sc", "tags": "0100101111100111011011101001101010000000011100100110101000010000011011102121121212222122211211122112222222111111122211111211211212121212222212111111111111111111111111", "positions_angstrom": [[6.782, 2.084, 7.337], [9.317, 8.502, 10.304], [2.41, 1.189, 8.134], [6.141, 0.869, 5.098], [1.202, 6.676, 11.961], [6.708, 7.78, 6.366], [5.359, 7.369, 12.221], [9.111, 1.226, 11.673], [0.024, 5.168, 9.619], [6.952, 7.072, 12.072], [2.421, 2.948, 11.629], [4.824, 8.987, 5.218], [7.979, 6.825, 6.784], [5.145, 2.44, 11.748], [4.45, 5.824, 10.202], [1.061, 6.138, 10.428], [10.348, 5.186, 8.019], [2.369, 0.438, 9.547], [8.493, 7.239, 9.684], [9.706, 1.882, 7.74], [1.133, 1.088, 10.358], [8.279, 7.951, 12.592], [9.1, 5.784, 10.106], [5.014, 4.557, 7.534], [6.196, 1.165, 11.461], [10.426, 5.354, 6.404], [1.465, 5.712, 5.952], [0.94, 2.539, 11.068], [2.148, 9.373, 9.196], [2.702, 5.34, 8.23], [0.369, 3.661, 10.06], [10.083, 3.88, 5.847], [10.268, 2.281, 12.17], [9.359, 0.531, 8.574], [7.016, 2.098, 5.724], [4.957, 0.007, 5.826], [5.346, 5.989, 5.276], [6.513, 0.741, 8.194], [1.21, 9.049, 7.858], [5.143, 7.518, 5.886], [9.977, 2.309, 6.193], [7.068, 7.167, 10.437], [9.438, 10.294, 12.367], [0.528, 5.715, 13.089], [9.336, 6.486, 5.908], [7.905, 10.429, 8.213], [3.635, 0.91, 10.412], [2.366, 6.455, 7.103], [0.948, 1.643, 5.858], [5.879, 10.43, 12.417], [6.221, 1.009, 9.797], [7.331, 5.355, 6.973], [0.444, 8.103, 12.255], [8.602, 1.874, 5.384], [3.958, 3.425, 9.543], [1.222, 7.476, 7.648], [6.362, 3.542, 5.324], [3.753, 7.246, 6.749], [2.174, 0.802, 6.538], [4.256, 6.253, 11.802], [5.979, 4.816, 6.254], [10.334, 9.829, 8.133], [5.356, 10.391, 7.423], [4.13, 4.898, 8.851], [1.809, 9.721, 6.51], [2.8, 6.881, 12.125], [3.807, 2.488, 10.846], [3.577, 0.885, 5.718], [9.182, 1.007, 10.087], [4.398, 5.023, 12.911], [9.516, 8.771, 11.888], [8.545, 7.534, 8.104], [7.66, 5.601, 22.076], [9.66, 4.203, 19.296], [2.408, 6.72, 22.373], [4.103, 4.254, 17.841], [7.642, 1.794, 11.971], [9.41, 1.469, 22.374], [9.533, 4.752, 15.143], [7.658, 8.127, 21.884], [2.51, 0.912, 16.637], [4.158, 4.136, 23.473], [4.15, 2.88, 21.89], [5.909, 8.093, 23.836], [2.408, 1.471, 22.374], [1.21, 2.556, 15.267], [5.91, 6.719, 22.368], [4.158, 9.386, 23.471], [2.411, 5.286, 23.902], [7.625, 5.117, 18.356], [2.206, 9.326, 19.966], [0.656, 8.127, 21.886], [7.768, 7.994, 19.646], [2.639, 0.288, 18.59], [4.242, 3.123, 19.778], [5.912, 5.285, 23.896], [0.657, 2.877, 21.892], [3.968, 6.789, 18.212], [2.927, 2.946, 16.518], [5.91, 1.469, 22.372], [9.41, 2.842, 23.844], [2.406, 8.093, 23.842], [5.909, 0.033, 23.899], [2.41, 0.035, 23.9], [4.158, 0.354, 22.08], [7.658, 2.877, 21.888], [4.274, 3.145, 14.993], [7.791, 8.735, 16.449], [7.656, 3.341, 19.734], [0.759, 2.834, 19.705], [4.0, 8.105, 19.782], [1.13, 9.788, 14.89], [5.836, 4.359, 19.68], [0.659, 9.382, 23.471], [7.66, 9.381, 23.469], [9.41, 0.032, 23.901], [8.997, 7.54, 17.987], [2.381, 6.841, 20.221], [5.906, 7.238, 20.191], [9.088, 0.473, 18.685], [9.613, 9.41, 19.827], [7.66, 0.352, 22.082], [2.43, 5.384, 18.401], [5.704, 5.724, 17.802], [9.408, 8.09, 23.839], [0.601, 8.044, 19.742], [6.566, 7.535, 17.592], [7.661, 4.135, 23.469], [5.891, 1.788, 20.228], [9.408, 5.284, 23.898], [2.449, 1.621, 20.196], [0.66, 4.134, 23.475], [6.174, 0.064, 16.369], [5.908, 2.844, 23.84], [8.89, 7.572, 15.348], [0.66, 0.35, 22.081], [0.661, 5.599, 22.082], [2.408, 2.844, 23.846], [9.411, 6.718, 22.369], [4.15, 8.129, 21.886], [9.382, 1.859, 20.255], [4.158, 5.603, 22.081], [9.212, 10.328, 16.744], [3.875, 8.856, 15.501], [9.015, 6.209, 13.996], [0.694, 6.426, 18.369], [5.778, 5.343, 15.772], [9.462, 5.596, 17.766], [2.174, 5.005, 16.16], [4.135, 1.829, 18.181], [6.574, 8.726, 14.689], [5.313, 10.085, 14.678], [2.03, 8.406, 15.753], [1.729, 8.994, 17.543], [2.482, 4.21, 20.06], [0.892, 4.436, 14.758], [5.625, 4.235, 14.224], [5.896, 0.7, 18.344], [0.54, 1.09, 18.366], [4.451, 9.798, 18.818], [1.495, 3.473, 17.955], [7.275, 5.748, 12.953], [7.637, 1.981, 18.291], [7.351, 9.782, 18.771], [9.384, 6.876, 20.332], [0.593, 0.814, 16.088]]}, "structure_after_r2SCAN": {"cell_angstrom": [10.5, 10.5, 29.0], "elements": "O O O O Si O O Si Si Si O O Si O O O O Si Si O O O O O Si Si O Si O O O O O Si Si Si O Si Si Si Si O O O O O O Si O O O O O O O O O O Si Si Si O O Si O O Si O O O Si O O O Hf O O Hf O O O Hf O O Hf O Hf Hf O O O O Hf Hf Hf O O O Hf Hf O O O O O O O Hf Hf Hf Hf O O Hf Hf O O O O Hf O O Hf Hf O Hf O Hf O O O Hf O O O O O O Hf O O O O O Sc O O Te O O O Te Te O O Sc Te Sc O O O O O O O Sc", "tags": "0100101111100111011011101001101010000000011100100110101000010000011011102121121212222122211211122112222222111111122211111211211212121212222212111111111111111111111111", "positions_angstrom": [[6.782, 2.084, 7.337], [9.343, 8.602, 10.239], [2.41, 1.189, 8.134], [6.141, 0.869, 5.098], [1.258, 6.694, 11.779], [6.708, 7.78, 6.366], [5.314, 7.451, 12.113], [9.13, 1.241, 11.667], [0.036, 5.231, 9.602], [6.921, 7.184, 12.016], [2.42, 2.948, 11.636], [4.824, 8.987, 5.218], [7.979, 6.825, 6.784], [5.156, 2.366, 11.75], [4.496, 5.885, 10.104], [1.14, 6.243, 10.224], [10.348, 5.186, 8.019], [2.364, 0.438, 9.544], [8.502, 7.32, 9.686], [9.706, 1.882, 7.74], [1.126, 1.128, 10.315], [8.337, 7.945, 12.467], [9.143, 5.879, 10.15], [5.014, 4.557, 7.534], [6.249, 1.15, 11.41], [10.426, 5.354, 6.404], [1.465, 5.712, 5.952], [0.947, 2.57, 11.032], [2.142, 9.376, 9.196], [2.702, 5.34, 8.23], [0.386, 3.733, 10.078], [10.083, 3.88, 5.847], [10.28, 2.314, 12.138], [9.359, 0.531, 8.574], [7.016, 2.098, 5.724], [4.957, 0.007, 5.826], [5.346, 5.989, 5.276], [6.513, 0.741, 8.194], [1.21, 9.049, 7.858], [5.143, 7.518, 5.886], [9.977, 2.309, 6.193], [7.053, 7.299, 10.371], [9.492, 10.314, 12.359], [0.573, 5.599, 12.746], [9.336, 6.486, 5.908], [7.905, 10.429, 8.213], [3.622, 0.905, 10.418], [2.366, 6.455, 7.103], [0.948, 1.643, 5.858], [6.044, 10.309, 12.239], [6.214, 1.056, 9.762], [7.331, 5.355, 6.973], [0.488, 8.088, 12.12], [8.602, 1.874, 5.384], [3.969, 3.442, 9.583], [1.222, 7.476, 7.648], [6.362, 3.542, 5.324], [3.753, 7.246, 6.749], [2.174, 0.802, 6.538], [4.289, 6.273, 11.702], [5.979, 4.816, 6.254], [10.334, 9.829, 8.133], [5.356, 10.391, 7.423], [4.13, 4.898, 8.851], [1.809, 9.721, 6.51], [2.834, 6.894, 12.031], [3.81, 2.477, 10.862], [3.577, 0.885, 5.718], [9.182, 1.023, 10.082], [4.458, 4.986, 12.708], [9.567, 8.794, 11.832], [8.545, 7.534, 8.104], [7.683, 5.327, 21.444], [9.723, 3.917, 18.628], [2.431, 6.446, 21.74], [4.159, 3.997, 17.304], [7.662, 1.816, 11.954], [9.433, 1.194, 21.742], [9.551, 4.354, 14.551], [7.681, 7.853, 21.252], [2.584, 0.562, 16.053], [4.181, 3.862, 22.84], [4.173, 2.606, 21.257], [5.931, 7.818, 23.203], [2.431, 1.197, 21.742], [1.334, 2.224, 14.694], [5.933, 6.444, 21.735], [4.18, 9.111, 22.838], [2.434, 5.012, 23.27], [7.707, 5.05, 18.062], [2.247, 9.076, 19.412], [0.678, 7.852, 21.254], [7.797, 7.724, 19.035], [2.669, 0.004, 18.019], [4.254, 2.843, 19.17], [5.934, 5.01, 23.264], [0.679, 2.603, 21.259], [3.975, 6.546, 17.604], [3.013, 2.621, 15.953], [5.932, 1.195, 21.74], [9.432, 2.567, 23.212], [2.429, 7.819, 23.21], [5.931, -0.241, 23.267], [2.432, -0.239, 23.268], [4.181, 0.08, 21.448], [7.681, 2.602, 21.256], [4.422, 2.917, 14.526], [7.865, 8.474, 15.911], [7.723, 3.091, 19.146], [0.795, 2.566, 19.081], [3.99, 7.852, 19.179], [1.21, 9.426, 14.401], [5.875, 4.058, 19.118], [0.681, 9.108, 22.839], [7.682, 9.107, 22.837], [9.432, -0.243, 23.269], [9.134, 7.392, 17.449], [2.379, 6.584, 19.577], [5.899, 6.91, 19.538], [9.116, 0.226, 18.078], [9.63, 9.189, 19.251], [7.682, 0.078, 21.45], [2.467, 5.103, 17.779], [5.737, 5.506, 17.432], [9.431, 7.816, 23.206], [0.608, 7.811, 19.078], [6.686, 7.278, 17.08], [7.683, 3.861, 22.837], [5.897, 1.485, 19.606], [9.43, 5.01, 23.266], [2.491, 1.357, 19.579], [0.682, 3.859, 22.843], [6.139, -0.153, 15.744], [5.93, 2.57, 23.208], [9.002, 7.245, 14.931], [0.682, 0.076, 21.449], [0.684, 5.325, 21.45], [2.43, 2.57, 23.214], [9.434, 6.444, 21.737], [4.173, 7.855, 21.254], [9.401, 1.609, 19.632], [4.181, 5.329, 21.449], [9.243, 10.084, 16.13], [3.832, 8.381, 15.184], [9.07, 5.907, 13.557], [0.696, 6.1, 17.758], [5.916, 5.107, 15.412], [9.455, 5.399, 17.216], [2.219, 4.714, 15.588], [4.164, 1.556, 17.568], [6.515, 8.356, 14.252], [5.192, 9.675, 14.234], [1.984, 8.013, 15.312], [1.619, 8.689, 17.066], [2.488, 3.945, 19.455], [0.925, 4.092, 14.224], [5.753, 4.07, 13.858], [5.925, 0.444, 17.751], [0.575, 0.818, 17.753], [4.482, 9.525, 18.208], [1.586, 3.151, 17.349], [7.217, 5.738, 12.68], [7.661, 1.753, 17.681], [7.393, 9.525, 18.12], [9.434, 6.611, 19.705], [0.662, 0.503, 15.514]]}, "run_times": ["melt and quench of 2 cells with the learned potential PET-MAD, 64 runs (166 atoms): 2,055 to 4,814 s each on 4 vCPUs (AMD EPYC, Intel Xeon).", "r²SCAN relaxation, 128 runs (166 atoms): 116 to 928 s each on 16 vCPUs (AMD EPYC, Intel Xeon).", "HSE06 single point, 4 runs (166 atoms): 445 to 542 s each on 16 vCPUs (AMD EPYC)."]}